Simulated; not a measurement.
{"formula": "Sr2GaGeN", "space_group": "P2_1/m", "property": "point defect", "of": {"defect": "B on Ge's site"}, "method": {"name": "HSE06 supercell at one k-point, with the atoms held where r²SCAN left them after a search in PBEsol, and corrected for its size", "program": "VASP 6.6.1, with our DFT code for the band gap and the permittivities, and pydefect 0.10.1 for the correction", "known_error": "Only two deep acceptors' levels were checked, which were 0.06 and 0.13 eV deeper than measured; it binds localised holes less deeply than our study in r²SCAN, by up to 2 eV in the widest gaps."}, "notes": ["Charges from +1 to −1 were calculated, in a supercell of 50 atoms whose images lie 10.1 Å apart. There, at one mean-value k-point, away from Γ, VASP relaxed ten defect structures with PBEsol, and then, with r²SCAN, the best at each charge that the defect held. A relaxation stops, often at its first step in the second functional, once it is predicted to gain under 4 meV more in the first or 8 meV in the second, and that gain is counted. One that runs out of steps may have up to 50 meV left. The size correction (after Kumagai and Oba) uses a static permittivity of 15 to 29 by axis.", "Only the nearest neighbours are listed, so longer bonds may be left out."], "caution": "The crystal's structure or ground state is in some doubt; see the notes after the results.", "values": {"host_band_gap_eV": 0.5, "stable_charges": [0, -1], "further_charges_may_be_stable": true, "transition_levels": [{"charges": "0/-1", "above_valence_band_eV": 0.1, "below_conduction_band_eV": 0.39}]}, "structure": {"cell": {"a": 6.915, "b": 4.065, "c": 8.772, "beta": 108.63}, "sites": [["Sr", "2e", 0.1871, 0.25, 0.3776], ["Sr", "2e", 0.2016, 0.25, 0.9661], ["Ga", "2e", 0.5351, 0.25, 0.7533], ["Ge", "2e", 0.6747, 0.25, 0.2987], ["N", "2e", 0.8224, 0.25, 0.8293]], "relaxed_in": "r²SCAN", "starting_structure": "a calculated one from the Materials Project"}, "ground_state": {"method": "r²SCAN", "program": "our DFT code", "energy_above_hull_meV_per_atom": 0, "magnetic_order": "none"}, "notes_on_the_results": {"notes": ["VASP then ran HSE06 on two of the defect's structures and on the perfect cell, with the atoms held. Those are the states that were stable in r²SCAN or might become so, and the hybrid hasn't tested any other charge. The valence-band top is the perfect cell's highest level, moved by r²SCAN's step from its k-point to the true top, and the gap of 0.5 eV is HSE06's by our DFT code.", "As the Fermi level rises through the gap, the defect's charge goes from 0 to −1. (0/−1) lies 0.10 eV above the valence-band top and 0.39 eV below the conduction-band bottom. No positive state was found to be stable in the gap (but no starting structure put a second hole into the first one's distortion).", "Counting from the valence-band top, the study from r²SCAN's energies, in the same gap, has (0/−1) at 0.04 eV. That study's energy at a charge of 0 isn't plain r²SCAN's, whose self-interaction tends to spread a carrier. The trapped hole's energy is taken from its orbital, as calculated in the same structure without that carrier.", "At a charge of −1, it has 2 Ga at 2.12 Å and 5 Sr at 3.25 to 3.46 Å, where Ge had 2 Ga at 2.45 Å and 5 Sr at 3.38 Å. At a charge of 0, with one unpaired electron and 54% of the atoms' spin on one B, it has 2 Ga at 2.08 Å and 4 Sr at 3.45 to 3.52 Å, where Ge had 2 Ga at 2.45 Å and 5 Sr at 3.38 Å (of which 1 Sr is now 3.78 Å away), and lies 0.4 Å off the site.", "The remaining notes are on the crystal's structure and ground state.", "In r²SCAN, a gap as narrow as this crystal's is often half the real one, or less."]}, "run_times": {"this_property": ["Our DFT code, r²SCAN single point (10 atoms, 36 k-points): 8 s on 4 vCPUs (AMD EPYC).", "Our DFT code, HSE06 single point with band energies (10 atoms, 72 k-points, bands at 3 k-points): 1.8 min on 16 vCPUs (AMD EPYC).", "Our DFT code, r²SCAN single point with band energies (10 atoms, 96 k-points, bands at 4 k-points): 13 s on 4 vCPUs (AMD EPYC).", "Our DFT code, r²SCAN DFPT Γ-point phonons, permittivity and Born charges with their ground state (10 atoms, 96 k-points, 672-point k-mesh for the density and further k-points of its own for the field's response): 3.1 min on 16 vCPUs (AMD EPYC).", "pydefect, finite-size charge corrections, 14 runs: 2 to 5 s each on 4 vCPUs, summing to 39 s.", "Its runs, timed or not, include those on the perfect crystal, and the semilocal search for the defect's structures."]}}